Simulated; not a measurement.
{"formula": "Ba5Si3", "space_group": "P4/ncc", "property": "Bader charges", "method": {"name": "r²SCAN, with Bader's analysis of the density", "program": "our DFT code", "known_error": "In our tests on over 100 crystals, our DFT code's and VASP's mean charges of an element differed by 0.01 e in the median, and by about 0.3 e at most, in perchlorates, where our DFT code's match a calculation with all the electrons."}, "notes": ["Sites are numbered by element in the order of the structure's list, and are given only where an element's atoms differ by 0.05 e or more.", "A Bader charge is not an oxidation state: in a salt it's usually smaller, and in an alloy it also counts how the atoms share the space.", "Our own script averages the atoms' charges, and gives any maximum of the density on a bond between two like atoms of a non-metal or metalloid to those atoms."], "caution": "Some of these results are doubtful; see the notes after them.", "structure": {"origin_choice": 2, "cell": {"a": 8.51, "c": 16.574}, "sites": [["Ba", "4c", 0.25, 0.25, 0.2166], ["Ba", "16g", 0.0515, 0.5813, 0.1096], ["Si", "4c", 0.25, 0.25, 0.0099], ["Si", "8f", 0.1486, 0.8514, 0.25]], "relaxed_in": "r²SCAN", "starting_structure": "a measured one from the Crystallography Open Database"}, "values": {"mean_charges_e": null}, "ground_state": {"method": "r²SCAN", "program": "our DFT code", "energy_above_hull_meV_per_atom": 13, "magnetic_order": "ferromagnetic", "kind_of_order_is_decided_in_this_method": false}, "notes_on_the_results": {"notes": ["A run for this analysis departs from the ground state's: a moment differs by 0.18 μB. So one of the two isn't converged, or they are in different states. For that reason its figures, which follow, don't count as the crystal's values.", "Bader charges, in e, as each element's mean: Ba +1.08 and Si −1.80.", "Where an element's atoms differ, their charges by site are: Si1 −2.22 and Si2 −1.59.", "The atoms' regions have mean volumes, in Å³, of: Ba 33.5 and Si 44.1.", "The remaining notes are on the crystal's structure and ground state.", "Learned potentials relaxed some other structures of this formula and put them higher, and DFT didn't calculate them, so one may still be lower.", "DFT often gives a metal weak moments that the real one lacks, so this one's may not be real."]}, "run_times": {"this_property": ["Our DFT code, r²SCAN single point with Bader charges (32 atoms, 72 k-points, spin-polarised): 2.1 min on 16 vCPUs (AMD EPYC)."]}}